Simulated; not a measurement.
{"formula": "Ba2RhZn2", "space_group": "C2/m", "property": "Bader charges", "method": {"name": "r²SCAN, with Bader's analysis of the density", "program": "our DFT code", "known_error": "In our tests on over 100 crystals, our DFT code's and VASP's mean charges of an element differed by 0.01 e in the median, and by about 0.3 e at most, in perchlorates, where our DFT code's match a calculation with all the electrons."}, "notes": ["Sites are numbered by element in the order of the structure's list, and are given only where an element's atoms differ by 0.05 e or more.", "A Bader charge is not an oxidation state: in a salt it's usually smaller, and in an alloy it also counts how the atoms share the space.", "Our own script averages the atoms' charges, and gives any maximum of the density on a bond between two like atoms of a non-metal or metalloid to those atoms.", "Electrons between the atoms, as in an electride, count as an atom's unless the density has a maximum there."], "structure": {"cell": {"a": 12.24, "b": 4.309, "c": 12.25, "beta": 113.42}, "sites": [["Ba", "4i", 0.0898, 0, 0.3849], ["Ba", "4i", 0.2977, 0, 0.8718], ["Rh", "4i", 0.4303, 0, 0.187], ["Zn", "4i", 0.0345, 0, 0.9052], ["Zn", "4i", 0.3712, 0, 0.3577]], "relaxed_in": "r²SCAN", "starting_structure": "a calculated one from the Alexandria database"}, "values": {"mean_charges_e": {"Ba": 1.13, "Rh": -1.24, "Zn": -0.51}, "charges_of_unlike_sites_e": {"Ba1": 1.08, "Ba2": 1.18, "Zn1": -0.28, "Zn2": -0.73}, "mean_basin_volumes_Å3": {"Ba": 30.8, "Rh": 29.9, "Zn": 28.3}}, "ground_state": {"method": "r²SCAN", "program": "our DFT code", "energy_above_hull_meV_per_atom": 50, "magnetic_order": "none"}, "run_times": {"this_property": ["Our DFT code, r²SCAN single point with Bader charges (10 atoms, 320 k-points): 21 s on 16 vCPUs (AMD EPYC)."]}}